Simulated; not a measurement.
{"formula": "Y3Se4", "space_group": "C2/m", "property": "Bader charges", "method": {"name": "r²SCAN+rVV10, with Bader's analysis of the density", "program": "our DFT code", "known_error": "In our tests on over 100 crystals, our DFT code's and VASP's mean charges of an element differed by 0.01 e in the median, and by about 0.3 e at most, in perchlorates, where our DFT code's match a calculation with all the electrons."}, "notes": ["Sites are numbered by element in the order of the structure's list, and are given only where an element's atoms differ by 0.05 e or more.", "A Bader charge is not an oxidation state: in a salt it's usually smaller, and in an alloy it also counts how the atoms share the space.", "Our own script averages the atoms' charges, and gives any maximum of the density on a bond between two like atoms of a non-metal or metalloid to those atoms.", "Electrons between the atoms, as in an electride, count as an atom's unless the density has a maximum there."], "caution": "The crystal's structure or ground state is in some doubt; see the notes after the results.", "values": {"mean_charges_e": {"Y": 1.86, "Se": -1.39}, "charges_of_unlike_sites_e": {"Y1": 1.82, "Y2": 1.88, "Se1": -1.35, "Se2": -1.44}, "mean_basin_volumes_Å3": {"Y": 15.7, "Se": 36.5}}, "structure": {"cell": {"a": 14.927, "b": 4.072, "c": 7.099, "beta": 116.54}, "sites": [["Y", "2a", 0, 0, 0], ["Y", "4i", 0.2675, 0, 0.2775], ["Se", "4i", 0.1215, 0, 0.4428], ["Se", "4i", 0.3645, 0, 0.0086]], "relaxed_in": "r²SCAN+rVV10", "starting_structure": "a calculated one from the Alexandria database"}, "ground_state": {"method": "r²SCAN+rVV10", "program": "our DFT code", "energy_above_hull_meV_per_atom": 58, "magnetic_order": "none"}, "notes_on_the_results": {"notes": ["The remaining notes are on the crystal's structure and ground state.", "The crystal lies 58 meV per atom above another structure of this formula, one built by analogy with a form of Y₃Se₂S₂, in space group C2/m too but with its atoms arranged differently."]}, "run_times": {"this_property": ["Our DFT code, r²SCAN+rVV10 single point with Bader charges (7 atoms, 480 k-points): 7 s on 16 vCPUs (AMD EPYC)."]}}